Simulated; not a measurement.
{"formula": "NiPdNbTe3", "space_group": "P2_1/m", "property": "Bader charges", "method": {"name": "r²SCAN+rVV10, with Bader's analysis of the density", "program": "our DFT code", "known_error": "In our tests on over 100 crystals, our DFT code's and VASP's mean charges of an element differed by 0.01 e in the median, and by about 0.3 e at most, in perchlorates, where our DFT code's match a calculation with all the electrons."}, "notes": ["Sites are numbered by element in the order of the structure's list, and are given only where an element's atoms differ by 0.05 e or more.", "A Bader charge is not an oxidation state: in a salt it's usually smaller, and in an alloy it also counts how the atoms share the space.", "Our own script averages the atoms' charges, and gives any maximum of the density on a bond between two like atoms of a non-metal or metalloid to those atoms.", "Electrons between the atoms, as in an electride, count as an atom's unless the density has a maximum there.", "The values leave out spin–orbit coupling."], "structure": {"cell": {"a": 7.608, "b": 3.78, "c": 10.37, "beta": 106.36}, "sites": [["Ni", "2e", 0.0446, 0.25, 0.4356], ["Pd", "2e", 0.6089, 0.25, 0.0911], ["Nb", "2e", 0.1997, 0.25, 0.6972], ["Te", "2e", 0.5683, 0.25, 0.8188], ["Te", "2e", 0.7283, 0.25, 0.4962], ["Te", "2e", 0.9733, 0.25, 0.179]], "relaxed_in": "r²SCAN+rVV10", "starting_structure": "a calculated one from the Open Quantum Materials Database"}, "values": {"mean_charges_e": {"Ni": -0.23, "Pd": -0.31, "Nb": 1.31, "Te": -0.26}, "charges_of_unlike_sites_e": {"Te1": -0.09, "Te2": -0.31, "Te3": -0.36}, "mean_basin_volumes_Å3": {"Ni": 12.3, "Pd": 19.2, "Nb": 14.4, "Te": 32.4}}, "ground_state": {"method": "r²SCAN+rVV10", "program": "our DFT code", "energy_above_hull_meV_per_atom": 0, "magnetic_order": "none"}, "run_times": {"this_property": ["Our DFT code, r²SCAN+rVV10 single point with Bader charges (12 atoms, 330 k-points): 28 s on 16 vCPUs (AMD EPYC)."]}}